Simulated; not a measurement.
{"formula": "KMnCl3", "space_group": "Pm-3m", "property": "effective masses", "method": {"name": "r²SCAN+U without spin–orbit coupling or phonons, as the bare bands' conductivity masses, averaged over each edge's carriers at 300 K", "program": "The DFT code and BoltzTraP2 26.3.1", "known_error": "We have no test on magnets, whose masses depend strongly on the functional and the U."}, "notes": ["The distance to the next band is the least at one k-point, among the states within 0.1 eV of the edge.", "The moments are held in their order, which a real crystal may have lost at 300 K. Another order, even of nearly the same energy, can halve or double a heavy mass.", "These masses can depend strongly on the U, and with the same U two codes differed by a quarter in one of our tests. Real carriers in such a crystal may hop as small polarons, which are left out.", "The remaining notes are on the crystal's structure and ground state.", "In our tests on five chlorides and bromides, the gap in r²SCAN with a U was up to 1.5 eV too narrow.", "r²SCAN+U can choose the wrong magnetic order, or give one to a crystal that really has none."], "caution": "The crystal's structure or ground state is in some doubt; see the notes after the results.", "structure": {"cell": {"a": 5.025}, "sites": [["K", "1a", 0, 0, 0], ["Mn", "1b", 0.5, 0.5, 0.5], ["Cl", "3c", 0, 0.5, 0.5]], "relaxed_in": "r²SCAN+U (U = 1.7 eV on Mn)", "starting_structure": "a calculated one from the Materials Cloud three-dimensional crystals database, as copied in the data set Massive Atomic Diversity"}, "values": {"electron_mass_mₑ": 0.93, "electron_density_of_states_mass_mₑ": 1.9, "effective_density_of_conduction_states_at_300_K_per_cm3": 6.5e+19, "distance_to_the_next_conduction_band_of_its_spin_eV": 0.15, "hole_mass_mₑ": 2.5, "hole_density_of_states_mass_mₑ": 13, "effective_density_of_valence_states_at_300_K_per_cm3": 1.2e+21, "distance_to_the_next_valence_band_of_its_spin_eV": 0.0}, "ground_state": {"method": "r²SCAN+U", "program": "dft", "energy_above_hull_meV_per_atom": 22, "magnetic_order": "antiferromagnetic"}, "notes_on_the_results": {"notes": ["Two bands of one spin meet at the valence top, to within 5 meV.", "The magnetic cell is twice as large as the crystal's primitive cell. That folds the bands, so the next band can be the same one, brought from another wavevector.", "The remaining notes are on the crystal's structure and ground state.", "The crystal lies 22 meV per atom above another structure of this formula, one from the Materials Project in space group Pnma."]}, "run_times": {"this_property": ["r²SCAN+U single point with band energies, 2 runs (10 atoms, 6×6×6 k-mesh, spin-polarised): 10 s (bands at 1 k-point) and 17 s (bands at 16 k-points) on 4 vCPUs (AMD EPYC).", "r²SCAN+U single point with band energies, 5 runs (10 atoms, 6×6×6 k-mesh, spin-polarised): from 8 s (bands at 60 k-points) to 21 s (bands at 320 k-points) on 16 vCPUs, summing to 79 s.", "BoltzTraP2, band interpolation and Boltzmann transport (10 atoms, 18 bands, 381 irreducible k-points): 18 s on 4 vCPUs (AMD EPYC).", "Together these used 24 vCPU-minutes."]}}